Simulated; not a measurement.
{"formula": "CuV2F12", "space_group": "P-1", "property": "electric field gradients and quadrupole couplings", "method": {"name": "r²SCAN+U+rVV10 (U = 3 eV on Cu and 1 eV on V)", "program": "dft", "known_error": "In our tests on 74 crystals, none a known magnet or with a U, 83 quadrupole couplings lay typically 10% from the measured ones, but small ones can be far off, and in four salts with nearly degenerate d orbitals Fe's Mössbauer splittings were mostly 1.6 to 3 times too large."}, "notes": ["The gradients are for atoms at rest. Vzz is the tensor's principal value of largest size. A coupling is the size of eQVzz/h, for the isotope's tabulated quadrupole moment Q (Stone, IAEA, INDC(NDS)-0833, 2021). A site's number counts its element's sites in the structure's order.", "The gradients are those of the magnetic state, whose order, uneven filling of the orbitals or slight distortion can give a site a gradient or an asymmetry that the structure's symmetry forbids. Where it makes a site's atoms differ, the largest is given. An NQR line leaves out the hyperfine field of that order, which would split it.", "The remaining notes are on the crystal's structure and ground state.", "In our tests on five chlorides and bromides, the gap in r²SCAN with a U was up to 1.5 eV too narrow. We have tested no fluoride, whose gap may be several eV too narrow.", "r²SCAN+U+rVV10 can choose the wrong magnetic order, or give one to a crystal that really has none."], "caution": "The crystal's structure or ground state is in some doubt; see the notes after the results.", "values": {"sites": {"Cu": {"Vzz_1e21_V_per_m2": -25.5, "asymmetry": 0.24, "Vzz_axis": "at 89° to its shortest bond (to F)", "isotope": "63Cu", "quadrupole_coupling_size_MHz": 135, "highest_NQR_line_MHz": 68.4}, "V": {"Vzz_1e21_V_per_m2": -3.39, "asymmetry": 0.32, "isotope": "51V", "quadrupole_coupling_size_MHz": 4.27, "highest_NQR_line_MHz": 0.905}, "F1": {"Vzz_1e21_V_per_m2": 6.78, "asymmetry": 0.12}, "F2": {"Vzz_1e21_V_per_m2": 12.6, "asymmetry": 0.34}, "F3": {"Vzz_1e21_V_per_m2": 6.81, "asymmetry": 0.03}, "F4": {"Vzz_1e21_V_per_m2": 11.8, "asymmetry": 0.19}, "F5": {"Vzz_1e21_V_per_m2": 6.43, "asymmetry": 0.18}, "F6": {"Vzz_1e21_V_per_m2": 8.53, "asymmetry": 0.17}}}, "structure": {"cell": {"a": 4.825, "b": 5.138, "c": 8.444, "alpha": 75.36, "beta": 88.1, "gamma": 63.05}, "sites": [["Cu", "1a", 0, 0, 0], ["V", "2i", 0.2289, 0.5116, 0.732], ["F", "2i", 0.17, 0.2671, 0.2795], ["F", "2i", 0.1937, 0.2556, 0.9313], ["F", "2i", 0.2062, 0.2697, 0.6315], ["F", "2i", 0.2592, 0.7376, 0.8694], ["F", "2i", 0.2858, 0.7404, 0.5624], ["F", "2i", 0.3593, 0.715, 0.2118]], "relaxed_in": "r²SCAN+U+rVV10 (U = 3 eV on Cu and 1 eV on V)", "starting_structure": "a guess, made by putting other elements into another crystal's structure, and relaxing or resizing it with learned potentials"}, "ground_state": {"method": "r²SCAN+U+rVV10", "program": "dft", "energy_above_hull_meV_per_atom": 0, "magnetic_order": "ferromagnetic", "kind_of_order_is_decided_in_this_method": false}, "notes_on_the_results": {"notes": ["By Löwdin's projections, Cu's d orbitals hold 9.12 electrons, and dxy + dx²−y² − (dxz + dyz)/2 − dz² is −0.79, with z along the axis of Vzz. These counts move charge from anions to cations, so they compare only between sites with like neighbours, and to about 0.03 electron. A positive imbalance makes Vzz more positive, but uneven p orbitals, which aren't counted, often outweigh it.", "The remaining notes are on the crystal's structure and ground state.", "The magnetic order is undecided, since the lowest states are too close to rank with confidence.", "The electrons with a U may settle in several states, and this is the lowest that a search found in this cell."]}, "run_times": {"this_property": ["r²SCAN+U+rVV10 single point with electric field gradients (15 atoms, 224 k-points, spin-polarised): 33 s on 16 vCPUs (AMD EPYC).", "r²SCAN+U+rVV10 single point (15 atoms, 224 k-points, spin-polarised): 60 s on 16 vCPUs (AMD EPYC).", "Together these used 25 vCPU-minutes."]}}